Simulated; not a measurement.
{"formula": "BaGe(PO4)2", "space_group": "C2/m", "property": "refractive index and optical absorption", "method": {"name": "r²SCAN by independent particles, moved to HSE06's gap, without excitons, local fields, phonons or spin–orbit coupling", "program": "dft", "known_error": "In our tests on 54 crystals with direct gaps over 1.2 eV, it missed the refractive index measured below the gap by 3% on average, while Abbe numbers were about a quarter too high, and absorption near the edge was often only half the measured."}, "notes": ["The onsets share the error of HSE06's gap. In our tests on 19 crystals other than halides to which it gave over 6 eV, HSE06 missed the measured gap, mostly an edge of absorption, by 0.65 eV on average, and was usually too narrow.", "The remaining notes are on the crystal's structure and ground state.", "The gap in r²SCAN is typically 20 to 30% too narrow, by our tests."], "structure": {"cell": {"a": 7.977, "b": 5.092, "c": 7.735, "beta": 95.08}, "sites": [["Ba", "2a", 0, 0, 0], ["Ge", "2c", 0, 0, 0.5], ["P", "4i", 0.3695, 0, 0.696], ["O", "4i", 0.2292, 0, 0.5492], ["O", "4i", 0.3175, 0, 0.8795], ["O", "8j", 0.0188, 0.253, 0.3243]], "relaxed_in": "r²SCAN", "starting_structure": "a measured one from the Crystallography Open Database"}, "values": {"refractive_index_at_long_wavelengths": 1.66, "electronic_permittivity": 2.75, "refractive_index_at_589_nm": 1.67, "refractive_index_at_589_nm_by_polarisation": {"nearly perpendicular to the bc plane": 1.66, "along b": 1.66, "at 3° from c": 1.69}, "birefringence_at_long_wavelengths": 0.035, "birefringence_at_589_nm": 0.036, "abbe_number": 75, "onset_of_direct_absorption_at_1_per_μm_eV": 7.2, "onset_above_band_gap_eV": 0.66, "onset_of_direct_absorption_at_10_per_μm_eV": 7.68, "direct_absorption_at_589_nm_per_μm": 0, "efficiency_of_an_ideal_solar_cell_0.5_μm_thick_by_direct_absorption_percent": 0.0}, "ground_state": {"method": "r²SCAN", "program": "dft", "energy_above_hull_meV_per_atom": 0, "magnetic_order": "none"}, "notes_on_the_results": {"notes": ["Every transition is moved up by 1.23 eV, which makes the least direct gap 6.65 eV, as in HSE06. The band gap in HSE06 is 6.54 eV, and without phonons nothing is absorbed between the two.", "The transition across r²SCAN's least direct gap, at Γ, is forbidden or nearly so: its Kane energy 2|p|²/m is under 0.01 eV. The first transition at that point whose mean Kane energy is 1 eV or more lies 1.52 eV higher.", "Direct absorption that is under 1 per μm, but can still matter in a thick piece, begins at the least direct gap of 6.65 eV.", "Some polarisation reaches 1 per μm at 7.17 eV, and at 7.68 eV all of them do, a spread of 0.50 eV.", "Up to 14 eV, the mean ε₂, smoothed, has peaks of 1.4 at 8.6 eV, 2.1 at 10.1 eV and 3.5 at 12.2 eV."]}, "run_times": {"this_property": ["HSE06 single point with band energies (12 atoms, 36 k-points, bands at 2 k-points): 24 s on 16 vCPUs (AMD EPYC).", "r²SCAN single point with independent-particle optics, 2 runs (12 atoms, 108 k-points): 17 s (1 k-point for the optics, 28 empty bands) and 3.8 min (40 empty bands) on 4 vCPUs.", "Together these used 23 vCPU-minutes."]}}